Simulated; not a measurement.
{"formula": "HfTaMn2Ir2Al2", "space_group": "P-4m2", "property": "a calculation that gave no result", "of": {"calculation": "magnetocrystalline anisotropy", "settings": {"functional": "r2SCAN", "self-consistent": false}}, "method": {"name": "magnetocrystalline anisotropy, for the crystal as relaxed in r²SCAN", "program": "dft"}, "notes": ["The remaining notes are on the crystal's structure and ground state.", "r²SCAN can give a metal moments that are too large, or that the real one lacks, and can choose the wrong order."], "caution": "The crystal's structure or ground state is in some doubt; see the notes after the results.", "structure": {"cell": {"a": 4.418, "c": 6.269}, "sites": [["Hf", "1a", 0, 0, 0], ["Ta", "1c", 0.5, 0.5, 0.5], ["Mn", "2g", 0, 0.5, 0.2566], ["Ir", "2g", 0, 0.5, 0.7423], ["Al", "1b", 0.5, 0.5, 0], ["Al", "1d", 0, 0, 0.5]], "relaxed_in": "r²SCAN", "starting_structure": "a calculated one from the Open Quantum Materials Database"}, "ground_state": {"method": "r²SCAN", "program": "dft", "energy_above_hull_meV_per_atom": 64, "magnetic_order": "antiferromagnetic"}, "notes_on_the_results": {"notes": ["The anisotropy is not settled, since the spins' response to spin–orbit coupling comes out unstable. An unstable response may be the method's fault, or the calculated collinear order may be no minimum.", "The remaining notes are on the crystal's structure and ground state.", "In its magnetic order, a distortion strains the crystal by up to 0.4%, which is averaged out in the structure that is given."]}, "run_times": {"this_calculation": ["r²SCAN single point with force-theorem magnetic anisotropy, stopped by an error, 3 runs (16 atoms, 216 k-points, spin-polarised): 1.7 to 3.0 min each on 16 vCPUs (AMD EPYC), summing to 6.9 min."]}}